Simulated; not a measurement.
{"formula": "KTlGe2O6", "space_group": "C2/c", "property": "Bader charges", "method": {"name": "r²SCAN, with Bader's analysis of the density", "program": "our DFT code", "known_error": "In our tests on over 100 crystals, our DFT code's and VASP's mean charges of an element differed by 0.01 e in the median, and by about 0.3 e at most, in perchlorates, where our DFT code's match a calculation with all the electrons."}, "notes": ["Sites are numbered by element in the order of the structure's list, and are given only where an element's atoms differ by 0.05 e or more.", "A Bader charge is not an oxidation state: in a salt it's usually smaller, and in an alloy it also counts how the atoms share the space.", "Our own script averages the atoms' charges, and gives any maximum of the density on a bond between two like atoms of a non-metal or metalloid to those atoms.", "The values leave out spin–orbit coupling.", "The remaining notes are on the crystal's structure and ground state.", "The gap in r²SCAN is typically 20 to 30% too narrow, by our tests."], "structure": {"cell": {"a": 10.558, "b": 9.685, "c": 5.648, "beta": 104.58}, "sites": [["K", "4e", 0, 0.1867, 0.25], ["Tl", "4e", 0, 0.6106, 0.25], ["Ge", "8f", 0.2159, 0.087, 0.7832], ["O", "8f", 0.113, 0.4257, 0.1415], ["O", "8f", 0.1507, 0.0177, 0.0188], ["O", "8f", 0.1572, 0.2513, 0.7055]], "relaxed_in": "r²SCAN", "starting_structure": "a calculated one from the Open Quantum Materials Database"}, "values": {"mean_charges_e": {"K": 0.86, "Tl": 1.72, "Ge": 2.48, "O": -1.26}, "charges_of_unlike_sites_e": {"O1": -1.21, "O2": -1.32, "O3": -1.24}, "mean_basin_volumes_Å3": {"K": 17.3, "Tl": 15.4, "Ge": 7.9, "O": 15.2}}, "ground_state": {"method": "r²SCAN", "program": "our DFT code", "energy_above_hull_meV_per_atom": 22, "magnetic_order": "none"}, "run_times": {"this_property": ["Our DFT code, r²SCAN single point with Bader charges (20 atoms, 144 k-points): 13 s on 16 vCPUs (Intel Xeon)."]}}